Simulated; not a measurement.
{"formula": "SrIr3Si2", "space_group": "Imma", "property": "electric field gradients and quadrupole couplings", "method": {"name": "r²SCAN", "program": "dft", "known_error": "These runs use's own PAW data, which differ from the ground state's."}, "notes": ["The gradients are for atoms at rest. Vzz is the tensor's principal value of largest size. A coupling is the size of eQVzz/h, for the isotope's tabulated quadrupole moment Q (Stone, IAEA, INDC(NDS)-0833, 2021). A site's number counts its element's sites in the structure's order.", "Spin–orbit coupling is left out, which can move the gradients at and beside Ir. In our tests it moved some heavy elements' by next to nothing, and Bi's in Bi₂Se₃ by over half."], "caution": "Some of these results are doubtful; see the notes after them.", "values": {"sites": {"Sr": {"Vzz_1e21_V_per_m2": 6.88, "asymmetry": 0.09, "isotope": "87Sr", "quadrupole_coupling_size_MHz": 50.7, "highest_NQR_line_MHz": 8.45}, "Ir1": {"Vzz_1e21_V_per_m2": 10.7, "asymmetry": 0.3, "Vzz_axis": "at 44° to its shortest bond (to Si)", "isotope": "191Ir", "quadrupole_coupling_size_MHz": 212, "highest_NQR_line_MHz": 107}, "Ir2": {"Vzz_1e21_V_per_m2": 8.03, "asymmetry": 0.65, "Vzz_axis": "at 87° to its shortest bond (to Si)", "isotope": "191Ir", "quadrupole_coupling_size_MHz": 158, "highest_NQR_line_MHz": 84.6}, "Si": {"Vzz_1e21_V_per_m2": -3.04, "asymmetry": 0.71}}}, "structure": {"cell": {"a": 7.093, "b": 9.892, "c": 5.685}, "sites": [["Sr", "4e", 0, 0.25, 0.7311], ["Ir", "4c", 0.25, 0.25, 0.25], ["Ir", "8f", 0.28, 0, 0], ["Si", "8h", 0, 0.0786, 0.204]], "relaxed_in": "r²SCAN", "starting_structure": "a calculated one, made by putting other elements into a structure from the Materials Project or the Crystallography Open Database and relaxing it with the learned potential PET-OMat"}, "ground_state": {"method": "r²SCAN", "program": "dft", "energy_above_hull_meV_per_atom": 0, "magnetic_order": "none"}, "notes_on_the_results": {"notes": ["By Löwdin's projections in the DFT code, Ir1's d orbitals hold 8.15 electrons, and dxy + dx²−y² − (dxz + dyz)/2 − dz² is −0.02, with z along the axis of Vzz; Ir2's d orbitals hold 8.14 electrons, and dxy + dx²−y² − (dxz + dyz)/2 − dz² is −0.26, with z along the axis of Vzz. These counts move charge from anions to cations, so they compare only between sites with like neighbours, and to about 0.03 electron. A positive imbalance makes Vzz more positive, but uneven p orbitals, which aren't counted, often outweigh it.", "The gradient at Ir1 and Ir2 is less sure than the known error says.", "At Sr and Si, a coarser mesh of k-points may change the gradient by up to a quarter, or by 0.04 × 10²¹ V/m² where it is small."]}, "run_times": {"this_property": ["r²SCAN single point with electric field gradients (12 atoms, 1,152 k-points): 2.0 min on 4 vCPUs (Intel Xeon).", "r²SCAN single point with electric field gradients on a coarser k-mesh as a check (12 atoms, 576 k-points): 90 s on 4 vCPUs (Intel Xeon).", "r²SCAN single point (12 atoms, 576 k-points): 14 s on 16 vCPUs (AMD EPYC).", "Together these used 18 vCPU-minutes."]}}